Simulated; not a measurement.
{"formula": "InS", "space_group": "P6_3/mmc", "property": "band gap under pressure", "method": {"name": "r²SCAN+rVV10, from cells of slightly less and more volume with the shape and atoms relaxed, at 0 K", "program": "dft", "known_error": "In our tests of r²SCAN on nine mostly stiff crystals without moments, the gap's dE/d ln V was on average 1.0 eV from the measured one and its dE/dP 7 meV per GPa, though a soft crystal's error per GPa can be many times that."}, "notes": ["Its molecules, chains or layers are only weakly bound to one another, so the modulus, and any slope per GPa, is rough.", "The remaining notes are on the crystal's structure and ground state.", "The gap in r²SCAN+rVV10 is typically 20 to 30% too narrow, by our tests."], "values": {"gap_slope_with_pressure_meV_per_GPa": -68.7, "gap_slope_with_log_volume_eV": 1.8, "least_direct_gap_slope_with_log_volume_eV": 1.8, "hydrostatic_bulk_modulus_GPa": 26.2}, "structure": {"cell": {"a": 3.869, "c": 16.212}, "sites": [["In", "4e", 0, 0, 0.164], ["S", "4f", "1/3", "2/3", 0.0917]], "relaxed_in": "r²SCAN+rVV10", "starting_structure": "a calculated one from the Alexandria database"}, "ground_state": {"method": "r²SCAN+rVV10", "program": "dft", "energy_above_hull_meV_per_atom": 15, "band_gap_eV": 1.17, "magnetic_order": "none"}, "notes_on_the_results": {"notes": ["With 2% less and more volume (steps of 0.02 in ln V), and the shape and atoms relaxed, the pressure changes by +0.58 and −0.47 GPa, which is a bulk modulus of 26.2 GPa. Each 1% of volume changes a by 0.15% and c by 0.71%.", "The r²SCAN+rVV10 gap changes by −36 meV when squeezed and by +36 meV when stretched, so dE/d ln V is 1.80 eV and dE/dP is −68.7 meV per GPa.", "The gap stays direct, so the least direct gap has nearly the same slope.", "The remaining notes are on the crystal's structure and ground state.", "The crystal lies 15 meV per atom above another structure of this formula, a measured one (COD 1540925) in space group Pnnm."]}, "run_times": {"this_property": ["r²SCAN+rVV10 relaxation in a fixed cell, 7 runs (8 atoms, 300 k-points): from 5 s (1 step) to 16 s (4 steps) on 16 vCPUs (AMD EPYC), summing to 68 s.", "r²SCAN+rVV10 single point with band energies, 3 runs (8 atoms, 72 k-points, bands at 24 k-points): 8 s each on 4 vCPUs (AMD EPYC), summing to 24 s.", "Together these used 20 vCPU-minutes."]}}